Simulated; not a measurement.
{"material": "ZrSi on BeTe(110)", "family": "semiconductors under one contact", "design": {"semiconductor": "BeTe", "face": "(110)", "contact": "ZrSi"}, "name": "ZrSi on BeTe(110)", "semiconductor": "BeTe", "semiconductor_face": "(110)", "contact": "ZrSi", "contact_structure": "FeB type", "contact_space_group": "Pnma", "spin": "none, so any magnetic order is left out", "terminating_element": null, "segregated_element": null, "method": "Periodic cells of alternating semiconductor and contact, each with two interfaces and its own orientation of the contact, which takes the strain. The learned potential PET-MAD chose each cell's endings and arrangement. Our DFT code then relaxed all but the semiconductor's middle in r²SCAN (PAW, 480 eV). A barrier joins r²SCAN's Fermi level to the bulk's HSE06 band edges through the electrostatic potential in that middle, with spin–orbit coupling in the valence edge. It and the interface energy are means of the cell's two interfaces. The interface energy is against the bulk semiconductor and the strained contact, whose strain energy is the learned potential's, at the chemical potentials given, which are in the middle of any range that is left free, and against the pure element for any added atoms. That with no reservoir has each cell at the potentials that favour it least, of those that the two crystals allow. A relaxation has settled once its forces are under 0.12 eV/Å and the next step promises under 0.03 eV, or once they are under 0.35 eV/Å and two steps have gained under 0.03 eV.", "check_against_measurements": {"summary": "The calculated electron barriers were compared with 84 published values, for cleanly laid metals and a few silicides on 16 semiconductors, and their difference between two semiconductors under one contact was 0.42 eV off (root mean square), or 0.38 eV without two partly finished cases. Diamond, SiC, GaN and ZnO were then set aside, as their barriers had been 0.6 to 1.2 eV off in separate checks of changing the contact, and on the other eleven it was 0.30 eV off, against 0.58 eV for predicting none, with barriers that were 0.16 eV too low on average, and nearly 0.4 eV on ZnS, ZnTe and CdTe. The difference between two contacts on one III–V crystal was worse than predicting none, and so was that between two nitrides or other such compounds on Si or Ge. On Ge, counting a later comparison, six of the seven contacts that were calculated under 0.35 eV measure 0.49 to 0.60. The ordered alloys, InAs, GaSb, AlSb, AlP, BP, BAs, BeTe, CdSe, the polar faces of CdS, compound contacts on any of these but Si and Ge, hole barriers, interface energies and the effect of changing the face are unchecked.", "properties": {"electron barrier": {"bar": "missed, with an error in a change of 0.42 eV, against a bar of 0.40 and 1.50 for predicting no change, once two partly finished cases are counted", "least_change_taken_as_resolved": "0.45 eV"}}, "failed": {"a barrier's change between two contacts on one III–V crystal": "an error in a change of 0.22 eV, against a bar of 0.40 and 0.17 for predicting no change", "a barrier's change between two nitrides or other such compounds on Si or Ge": "an error in a change of 0.36 eV, against a bar of 0.40 and 0.26 for predicting no change"}}, "notes": ["every interface is clean and at 0 K; the search lets the outer 3 to 4 Å of each crystal mix, which for a reactive metal can take up most or all of the contact, as that may be only 11 Å thick", "the search is short and can miss the lowest arrangement, and the barriers have no image lowering or band bending", "the k-mesh is shifted to leave out the zone's centre, so states at a band's very edge aren't sampled; a negative barrier means that the Fermi level lies in the band, and its size is rough", "VASP supplied the band edges' small steps from the k-mesh to the true extrema, and the spin–orbit shift"], "caution": "Some of these results are doubtful; see the notes after them.", "electron_barrier_eV": 1.29, "hole_barrier_eV": 1.12, "hse06_band_gap_eV": 2.41, "interface_energy_J_per_m2": 0.22, "interface_energy_with_no_reservoir_J_per_m2": 1.24, "values_are": "means over the cells", "cells_without_a_result": 0, "barrier_standard_error_eV": 0.24, "barrier_standard_error_is": "from these cells' scatter", "chemical_potentials_against_the_elements_eV": {"Be": -0.47, "Te": -0.47, "Zr": -0.99, "Si": -0.99}, "cells": [{"contact_face": "(100)", "contact_strains_percent": [6.5, 5.5], "area_angstrom2": 45.3, "formula": "Be22Si12Te26Zr16", "electron_barrier_eV": 1.05, "hole_barrier_eV": 1.36, "interface_energy_J_per_m2": -0.24, "k_mesh": [4, 4, 1], "largest_force_eV_per_angstrom": 0.062, "relaxation_settled": true, "thickest_mixed_layer_angstrom": 0.0, "contact_atoms": 28, "contact_atoms_over_3.6_angstrom_from_the_semiconductors": 20, "structure_from_the_learned_potential": {"lattice_angstrom": [[4.002, 5.66, 0.0], [-4.002, 5.66, 0.0], [1.993, 1.334, 36.712]], "species": ["Si", "Si", "Si", "Si", "Zr", "Zr", "Zr", "Zr", "Te", "Te", "Te", "Te", "Be", "Be", "Be", "Be", "Te", "Te", "Te", "Te", "Be", "Be", "Te", "Te", "Be", "Be", "Te", "Te", "Be", "Be", "Te", "Te", "Be", "Be", "Te", "Te", "Be", "Be", "Te", "Te", "Be", "Be", "Te", "Te", "Be", "Be", "Te", "Te", "Be", "Be", "Be", "Be", "Te", "Te", "Te", "Te", "Zr", "Zr", "Zr", "Zr", "Si", "Si", "Si", "Si", "Zr", "Zr", "Zr", "Zr", "Si", "Si", "Si", "Si", "Zr", "Zr", "Zr", "Zr"], "cartesian_positions_angstrom": [[0.004, 11.448, -15.258], [0.004, 5.788, -15.258], [2.003, 7.283, -14.595], [-1.999, 7.283, -14.595], [2.003, 4.385, -13.933], [-1.999, 4.385, -13.933], [0.003, 1.482, -12.725], [0.003, 7.142, -12.725], [0.002, 9.95, -11.828], [0.002, 4.29, -11.828], [2.006, 7.1, -10.129], [-1.996, 7.1, -10.129], [0.005, 5.672, -9.854], [0.005, 11.332, -9.854], [-2.0, 8.483, -8.026], [2.003, 8.483, -8.026], [0.003, 4.216, -7.955], [0.003, 9.876, -7.955], [-2.001, 7.075, -6.004], [2.001, 7.075, -6.004], [-4.002, 5.66, -6.004], [0.0, 5.66, -6.004], [0.0, 9.905, -4.002], [0.0, 4.245, -4.002], [-2.001, 8.49, -4.002], [-2.001, 2.83, -4.002], [-2.001, 7.075, -2.001], [2.001, 7.075, -2.001], [0.0, 0.0, -2.001], [0.0, 5.66, -2.001], [0.0, 9.905, 0.0], [0.0, 4.245, 0.0], [2.001, 2.83, 0.0], [-2.001, 2.83, 0.0], [-2.001, 7.075, 2.001], [2.001, 7.075, 2.001], [-4.002, 5.66, 2.001], [0.0, 5.66, 2.001], [0.0, 9.905, 4.002], [0.0, 4.245, 4.002], [2.001, 2.83, 4.002], [-2.001, 2.83, 4.002], [-2.001, 7.075, 6.004], [2.001, 7.075, 6.004], [-4.002, 5.66, 6.004], [0.0, 5.66, 6.004], [-0.001, 4.218, 7.957], [-0.001, 9.878, 7.957], [2.0, 8.484, 8.025], [-2.003, 8.484, 8.025], [-0.001, 5.676, 9.857], [-0.001, 11.336, 9.857], [2.0, 7.097, 10.124], [-2.002, 7.097, 10.125], [-0.008, 4.284, 11.818], [-0.008, 9.944, 11.818], [-0.004, 1.464, 12.721], [-0.006, 7.125, 12.721], [-2.008, 4.352, 13.92], [1.994, 4.351, 13.92], [1.997, 7.091, 14.59], [-2.005, 7.091, 14.591], [-0.008, 2.92, 15.234], [-0.008, 8.58, 15.234], [-0.007, 5.757, 16.123], [-0.007, 11.417, 16.123], [1.995, 8.558, 17.158], [-2.007, 8.558, 17.159], [1.993, 5.784, 18.078], [-2.009, 5.784, 18.078], [-0.006, 9.922, 18.624], [-0.006, 4.262, 18.624], [-0.006, 7.148, 19.537], [-0.006, 1.487, 19.537], [-2.007, 4.289, 20.583], [1.995, 4.289, 20.583]]}, "structure_relaxed_in_r2scan": {"lattice_angstrom": [[4.002, 5.66, 0.0], [-4.002, 5.66, 0.0], [1.997, 1.293, 36.652]], "species": ["Si", "Si", "Si", "Si", "Zr", "Zr", "Zr", "Zr", "Te", "Te", "Te", "Te", "Be", "Be", "Be", "Be", "Te", "Te", "Te", "Te", "Be", "Be", "Te", "Te", "Be", "Be", "Te", "Te", "Be", "Be", "Te", "Te", "Be", "Be", "Te", "Te", "Be", "Be", "Te", "Te", "Be", "Be", "Te", "Te", "Be", "Be", "Te", "Te", "Be", "Be", "Be", "Be", "Te", "Te", "Te", "Te", "Zr", "Zr", "Zr", "Zr", "Si", "Si", "Si", "Si", "Zr", "Zr", "Zr", "Zr", "Si", "Si", "Si", "Si", "Zr", "Zr", "Zr", "Zr"], "cartesian_positions_angstrom": [[-0.001, 11.495, -15.27], [-0.001, 5.834, -15.27], [2.0, 7.287, -14.602], [-2.002, 7.287, -14.602], [2.0, 4.394, -13.961], [-2.002, 4.394, -13.961], [-0.001, 1.494, -12.723], [-0.001, 7.154, -12.723], [-0.001, 9.955, -11.84], [-0.001, 4.295, -11.84], [2.0, 7.084, -10.086], [-2.003, 7.085, -10.086], [-0.002, 5.665, -9.863], [-0.001, 11.325, -9.863], [-2.003, 8.484, -8.032], [2.0, 8.484, -8.033], [-0.002, 4.222, -7.949], [-0.002, 9.882, -7.949], [-2.001, 7.075, -6.004], [2.001, 7.075, -6.004], [-4.002, 5.66, -6.004], [0.0, 5.66, -6.004], [0.0, 9.905, -4.002], [0.0, 4.245, -4.002], [-2.001, 8.49, -4.002], [-2.001, 2.83, -4.002], [-2.001, 7.075, -2.001], [2.001, 7.075, -2.001], [0.0, 0.0, -2.001], [0.0, 5.66, -2.001], [0.0, 9.905, 0.0], [0.0, 4.245, 0.0], [2.001, 2.83, 0.0], [-2.001, 2.83, 0.0], [-2.001, 7.075, 2.001], [2.001, 7.075, 2.001], [-4.002, 5.66, 2.001], [0.0, 5.66, 2.001], [0.0, 9.905, 4.002], [0.0, 4.245, 4.002], [2.001, 2.83, 4.002], [-2.001, 2.83, 4.002], [-2.001, 7.075, 6.004], [2.001, 7.075, 6.004], [-4.002, 5.66, 6.004], [0.0, 5.66, 6.004], [-0.002, 4.226, 7.952], [-0.003, 9.886, 7.952], [1.999, 8.486, 8.035], [-2.004, 8.486, 8.036], [-0.002, 5.674, 9.864], [-0.003, 11.334, 9.864], [1.999, 7.09, 10.09], [-2.003, 7.089, 10.091], [-0.004, 4.318, 11.844], [-0.004, 9.978, 11.844], [-0.003, 1.502, 12.738], [-0.006, 7.162, 12.738], [-2.006, 4.354, 13.962], [1.996, 4.354, 13.962], [1.996, 7.11, 14.61], [-2.006, 7.11, 14.612], [-0.004, 2.907, 15.268], [-0.004, 8.567, 15.268], [-0.004, 5.745, 16.114], [-0.004, 11.405, 16.114], [1.996, 8.553, 17.187], [-2.006, 8.553, 17.187], [1.997, 5.766, 18.061], [-2.006, 5.765, 18.061], [-0.005, 9.935, 18.6], [-0.005, 4.274, 18.6], [-0.005, 7.148, 19.468], [-0.005, 1.487, 19.468], [-2.006, 4.292, 20.546], [1.996, 4.292, 20.546]]}}, {"contact_face": "(110)", "contact_strains_percent": [6.5, 0.5], "area_angstrom2": 45.3, "formula": "Be23Si12Te27Zr16", "electron_barrier_eV": 1.53, "hole_barrier_eV": 0.88, "interface_energy_J_per_m2": 0.68, "rough_electron_barriers_at_the_semiconductors_upper_and_lower_faces_from_the_field_in_its_middle_eV": [1.67, 1.4], "k_mesh": [6, 4, 1], "largest_force_eV_per_angstrom": 0.107, "relaxation_settled": true, "thickest_mixed_layer_angstrom": 0.8, "contact_atoms": 28, "contact_atoms_over_3.6_angstrom_from_the_semiconductors": 14, "structure_from_the_learned_potential": {"lattice_angstrom": [[0.0, 5.66, 0.0], [-8.005, 0.0, 0.0], [3.638, -2.683, 37.648]], "species": ["Zr", "Si", "Si", "Zr", "Zr", "Si", "Be", "Zr", "Zr", "Te", "Te", "Te", "Te", "Be", "Be", "Be", "Be", "Te", "Te", "Te", "Te", "Be", "Be", "Te", "Te", "Be", "Be", "Te", "Te", "Be", "Be", "Te", "Te", "Be", "Be", "Te", "Te", "Be", "Be", "Te", "Te", "Be", "Be", "Te", "Te", "Be", "Be", "Te", "Te", "Be", "Be", "Be", "Be", "Te", "Te", "Te", "Te", "Zr", "Zr", "Te", "Si", "Zr", "Zr", "Si", "Si", "Zr", "Zr", "Si", "Si", "Zr", "Zr", "Si", "Si", "Zr", "Zr", "Si", "Si", "Zr"], "cartesian_positions_angstrom": [[-5.432, 1.997, -15.831], [-6.246, 4.835, -15.367], [-2.776, 2.114, -15.201], [-3.548, 4.858, -14.827], [-0.573, 3.459, -14.388], [-1.381, 0.692, -13.81], [-5.901, 3.386, -13.526], [-6.702, 0.648, -13.154], [-3.641, 1.82, -12.668], [-4.245, 4.602, -12.028], [-7.936, 4.007, -11.75], [-5.938, 1.452, -10.074], [-2.015, 1.434, -10.066], [-7.98, 5.707, -9.992], [-3.984, 5.732, -9.781], [-1.994, 2.811, -8.013], [-6.033, 2.853, -8.004], [-0.008, 4.263, -7.997], [-4.0, 4.191, -7.965], [-6.004, 1.415, -6.004], [-2.001, 1.415, -6.004], [-4.002, 0.0, -6.004], [0.0, 0.0, -6.004], [-4.002, 4.245, -4.002], [0.0, 4.245, -4.002], [-2.001, 2.83, -4.002], [-6.004, 2.83, -4.002], [-2.001, 1.415, -2.001], [-6.004, 1.415, -2.001], [0.0, 0.0, -2.001], [-4.002, 0.0, -2.001], [0.0, 4.245, 0.0], [-4.002, 4.245, 0.0], [-6.004, 2.83, 0.0], [-2.001, 2.83, 0.0], [-6.004, 1.415, 2.001], [-2.001, 1.415, 2.001], [-4.002, 0.0, 2.001], [0.0, 0.0, 2.001], [-4.002, 4.245, 4.002], [0.0, 4.245, 4.002], [-2.001, 2.83, 4.002], [-6.004, 2.83, 4.002], [-2.001, 1.415, 6.004], [-6.004, 1.415, 6.004], [0.0, 0.0, 6.004], [-4.002, 0.0, 6.004], [-0.013, 4.25, 7.98], [-3.994, 4.215, 8.022], [-6.03, 2.891, 7.935], [-1.985, 2.787, 8.058], [-4.024, 0.163, 9.816], [-7.955, 5.696, 9.939], [-6.004, 1.541, 9.929], [-1.972, 1.363, 10.125], [-0.016, 4.052, 11.818], [-4.701, 5.313, 12.401], [-5.733, 2.428, 12.866], [-1.932, 5.776, 13.354], [-2.862, 2.767, 13.509], [-7.43, 0.75, 14.254], [-0.273, 3.539, 14.761], [-5.258, 4.995, 15.254], [-6.059, 2.25, 15.601], [-2.57, 5.086, 15.886], [-3.419, 2.147, 16.327], [-0.35, 0.779, 16.855], [-1.218, 3.53, 17.279], [-5.709, 0.727, 17.539], [-6.556, 3.626, 17.966], [-3.49, 4.99, 18.462], [-4.329, 2.245, 18.9], [-0.867, 5.071, 19.204], [-1.69, 2.176, 19.638], [-6.638, 0.795, 20.099], [-7.473, 3.563, 20.529], [-3.969, 0.711, 20.782], [-4.823, 3.611, 21.239]]}, "structure_relaxed_in_r2scan": {"lattice_angstrom": [[0.0, 5.66, 0.0], [-8.005, 0.0, 0.0], [3.664, -2.647, 37.681]], "species": ["Zr", "Si", "Si", "Zr", "Zr", "Si", "Be", "Zr", "Zr", "Te", "Te", "Te", "Te", "Be", "Be", "Be", "Be", "Te", "Te", "Te", "Te", "Be", "Be", "Te", "Te", "Be", "Be", "Te", "Te", "Be", "Be", "Te", "Te", "Be", "Be", "Te", "Te", "Be", "Be", "Te", "Te", "Be", "Be", "Te", "Te", "Be", "Be", "Te", "Te", "Be", "Be", "Be", "Be", "Te", "Te", "Te", "Te", "Zr", "Zr", "Te", "Si", "Zr", "Zr", "Si", "Si", "Zr", "Zr", "Si", "Si", "Zr", "Zr", "Si", "Si", "Zr", "Zr", "Si", "Si", "Zr"], "cartesian_positions_angstrom": [[-5.42, 1.963, -15.835], [-6.22, 4.814, -15.413], [-2.747, 2.1, -15.231], [-3.487, 4.866, -14.816], [-0.532, 3.404, -14.374], [-1.336, 0.677, -13.858], [-5.85, 3.412, -13.578], [-6.663, 0.613, -13.235], [-3.618, 1.858, -12.734], [-4.241, 4.608, -12.036], [-7.979, 4.069, -11.739], [-5.962, 1.468, -10.07], [-2.04, 1.433, -10.048], [-7.989, 5.725, -9.955], [-4.016, 5.735, -9.786], [-2.009, 2.82, -8.017], [-6.035, 2.849, -8.007], [-0.015, 4.263, -7.986], [-4.012, 4.203, -7.962], [-6.004, 1.415, -6.004], [-2.001, 1.415, -6.004], [-4.002, 0.0, -6.004], [0.0, 0.0, -6.004], [-4.002, 4.245, -4.002], [0.0, 4.245, -4.002], [-2.001, 2.83, -4.002], [-6.004, 2.83, -4.002], [-2.001, 1.415, -2.001], [-6.004, 1.415, -2.001], [0.0, 0.0, -2.001], [-4.002, 0.0, -2.001], [0.0, 4.245, 0.0], [-4.002, 4.245, 0.0], [-6.004, 2.83, 0.0], [-2.001, 2.83, 0.0], [-6.004, 1.415, 2.001], [-2.001, 1.415, 2.001], [-4.002, 0.0, 2.001], [0.0, 0.0, 2.001], [-4.002, 4.245, 4.002], [0.0, 4.245, 4.002], [-2.001, 2.83, 4.002], [-6.004, 2.83, 4.002], [-2.001, 1.415, 6.004], [-6.004, 1.415, 6.004], [0.0, 0.0, 6.004], [-4.002, 0.0, 6.004], [-0.01, 4.252, 7.976], [-3.995, 4.227, 8.021], [-6.026, 2.889, 7.947], [-1.989, 2.796, 8.042], [-4.027, 0.158, 9.836], [-7.973, 5.69, 9.946], [-6.011, 1.535, 9.938], [-1.978, 1.378, 10.068], [0.001, 4.061, 11.827], [-4.701, 5.289, 12.428], [-5.738, 2.395, 12.886], [-1.945, 5.735, 13.395], [-2.863, 2.699, 13.421], [-7.458, 0.756, 14.284], [-0.318, 3.504, 14.757], [-5.295, 5.031, 15.283], [-6.096, 2.263, 15.612], [-2.587, 5.079, 15.901], [-3.435, 2.196, 16.292], [-0.354, 0.754, 16.873], [-1.228, 3.532, 17.284], [-5.693, 0.757, 17.55], [-6.55, 3.62, 17.98], [-3.465, 5.01, 18.48], [-4.296, 2.243, 18.902], [-0.844, 5.066, 19.213], [-1.662, 2.184, 19.649], [-6.602, 0.779, 20.111], [-7.447, 3.572, 20.55], [-3.934, 0.719, 20.803], [-4.788, 3.605, 21.234]]}}], "notes_on_the_results": {"notes": ["in cells 1 and 2 the two interfaces together are rich in the semiconductor's anions, as the search could choose among a face's endings and add atoms; a real contact with fewer to draw on could have another barrier", "a negative interface energy may mean that the two crystals gain by reacting, or may come from where a free chemical potential was put in its range. The barrier is that of the arrangements found, and another search could give a different one", "the search could add or remove atoms at the chemical potentials given, as if from a reservoir, and the interface energy includes what that gained; had the two crystals been their only source, with pure elements left over, the same cells would give 1.24 J/m², or less if those elements reacted in turn"]}, "run_times": ["structure search with the learned potential PET-MAD, 3 runs (76 to 124 atoms): 464 to 732 s each on 16 vCPUs (AMD EPYC).", "r²SCAN relaxation in our DFT code, 2 runs (76 to 78 atoms): 39 to 50 s each on 16 vCPUs (AMD EPYC).", "r²SCAN single point in our DFT code (76 atoms): 224 s on 16 vCPUs (Intel Xeon).", "r²SCAN single point in our DFT code (78 atoms): 76 s on 16 vCPUs (AMD EPYC)."]}